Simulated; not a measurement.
{"formula": "MgTa2O6", "space_group": "Pmn2_1", "property": "dielectric response", "method": {"name": "r²SCAN perturbation theory, at 0 K", "program": "dft", "known_error": "In our tests against measurements, in r²SCAN, electronic permittivities under 5, in transition metals' compounds, were typically 10% off (4 crystals), and static ones over 40 were from 6 to 130% too high, the largest worst (8, mostly measured at room temperature)."}, "notes": ["The indices and the reflectance, at normal incidence, hold well below the gap and above the vibrations, and the polarisability is by Clausius and Mossotti's relation. A single permittivity is a mean over directions, and the single index and the reflectance follow from the mean electronic permittivity. The principal indices are listed lowest first, and the birefringence is their spread.", "Tensors have x along a and y in the plane of a and b, and a Born tensor is that of the atom at its site's listed position, with a row for each direction of the field. An element's sites are numbered in the structure's order.", "The listed frequencies are harmonic, at Γ and transverse, with each degenerate set given once. Stability away from Γ wasn't calculated.", "The static permittivity is for a cell that keeps its shape, so it leaves out any part from a piezoelectric strain.", "The values leave out spin–orbit coupling.", "The remaining notes are on the crystal's structure and ground state.", "In a wide-gap oxide of Ti, V, Nb, Ta, Mo or W, the gap in r²SCAN is typically 0 to 15% below the measured edge of absorption, by our tests."], "values": {"static_permittivity": 73.3, "electronic_permittivity": 4.83, "ionic_permittivity": 68.5, "refractive_index": 2.2, "principal_refractive_indices": [2.133, 2.218, 2.241], "birefringence": 0.108, "reflectance_below_the_gap": 0.14, "electronic_polarisability_Å3_per_formula_unit": 14.2, "static_permittivity_tensor": [[130, 0, 0], [0, 61.9, 0], [0, 0, 28.1]], "electronic_permittivity_tensor": [[4.92, 0, 0], [0, 5.02, 0], [0, 0, 4.55]], "born_charges_e": [{"site": "Mg", "mean": 2.19, "tensor": [[2.23, 0, 0], [0, 2.29, -0.12], [0, -0.02, 2.04]]}, {"site": "Ta", "mean": 7.58, "tensor": [[7.72, -0.36, -1.22], [-0.04, 8.06, -0.73], [1.22, 0.61, 6.96]]}, {"site": "O1", "mean": -2.85, "tensor": [[-5.3, 0, 0], [0, -1.33, -0.06], [0, 0.03, -1.94]]}, {"site": "O2", "mean": -2.98, "tensor": [[-5.91, 0, 0], [0, -1.62, 0.09], [0, -0.18, -1.42]]}, {"site": "O3", "mean": -2.86, "tensor": [[-1.56, -0.14, 0.35], [-0.28, -3.94, -2.0], [0.17, -1.67, -3.08]]}, {"site": "O4", "mean": -2.9, "tensor": [[-1.67, 0, 0.32], [0.15, -3.79, 2.02], [0.09, 2.11, -3.23]]}], "infrared_active_frequencies_cm-1": [73, 100, 140, 145, 169, 185, 191, 193, 196, 253, 260, 270, 274, 275, 291, 294, 305, 328, 331, 340, 348, 380, 400, 427, 439, 449, 455, 457, 481, 494, 524, 531, 557, 576, 624, 638, 658, 907, 930], "permittivity_that_each_adds": [1.84, 35.4, 0.05, 9.74, 4.24, 6.24, 0.02, 1.61, 0.03, 0.25, 0.56, 0.47, 0.11, 0.79, 0.96, 0.06, 1.1, 0.01, 0.29, 0.61, 0.17, 0.83, 0.32, 0.1, 0.03, 0.02, 0.01, 0.19, 0.08, 0.02, 0.4, 0.15, 0.24, 0.73, 0.6, 0.08, 0.05, 0.0, 0.01], "other_optical_frequencies_cm-1": [50, 75, 183, 218, 243, 285, 334, 383, 495, 599, 639, 852], "highest_polar_longitudinal_frequency_cm-1": 939}, "measured": ["Measured on MgTa2O6 (P42/mnm): refractive index 2.07 (in the basal plane, direct focusing in a polarizing microscope).", "Measured on MgTa2O6 (P42/mnm): refractive index 2.18 (along c, direct focusing in a polarizing microscope).", "Measured on MgTa2O6 (P42/mnm): static permittivity 30.5 (powder, microwave dielectric measurement).", "Measured on MgTa2O6 (P42/mnm): static permittivity 28 (powder, microwave dielectric measurement)."], "structure": {"cell": {"a": 7.501, "b": 5.493, "c": 5.149}, "sites": [["Mg", "2a", 0, 0.1768, 0], ["Ta", "4b", 0.2475, 0.7387, 0.0233], ["O", "2a", 0, 0.2713, 0.3865], ["O", "2a", 0, 0.7882, 0.1299], ["O", "4b", 0.1827, 0.4356, 0.8545], ["O", "4b", 0.1919, 0.9777, 0.7609]], "relaxed_in": "r²SCAN", "starting_structure": "a calculated one from the Alexandria database"}, "ground_state": {"method": "r²SCAN", "program": "dft", "energy_above_hull_meV_per_atom": 77, "magnetic_order": "none"}, "notes_on_the_results": {"notes": ["Of the 68.5 that the ions add to the mean permittivity, 35.4 comes from the vibration at 100 cm⁻¹ (kinetic energy 51% Ta and 49% O), 9.74 from that at 145 cm⁻¹ (49% Ta and 44% O) and 6.24 from that at 185 cm⁻¹ (51% O, 34% Ta and 15% Mg). The lowest vibration that adds 0.1 or more is at 73 cm⁻¹ (93% Ta), and adds 1.84. The polar vibrations' mean frequency, weighted by what each adds and taken over inverse squares, is 120 cm⁻¹.", "The lowest optical vibration's kinetic energy is 99% Ta, and the highest one's 100% O.", "The remaining notes are on the crystal's structure and ground state.", "The crystal lies 77 meV per atom above another structure of this formula, one built by analogy with a form of CdTa₂O₆, in space group Pbcn.", "Another structure of this formula, a measured one (COD 2002433) in space group P4_2/mnm, lies 71 meV per atom below the crystal."]}, "run_times": {"this_property": ["r²SCAN DFPT Γ-point phonons, permittivity and Born charges with their ground state (18 atoms, 54 k-points, further k-points of its own for the field's response): 1.7 min on 16 vCPUs (Intel Xeon).", "r²SCAN DFPT Γ-point phonons with their ground state (18 atoms, 180 k-points): 53 s on 16 vCPUs (AMD EPYC).", "Together these used 42 vCPU-minutes."]}}